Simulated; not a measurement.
{"formula": "Li2AgSn2", "space_group": "I4_1/amd", "property": "Mössbauer parameters", "of": {"nucleus": "119Sn"}, "method": {"name": "r²SCAN", "program": "dft", "known_error": "In our tests its isomer shifts missed 27 measured ones by 0.12 mm/s on average, and its splittings were typically a quarter off, and too large for tin(II)."}, "notes": ["The parameters are for atoms at rest. Velocities are for the γ ray of 23.87 keV. The splitting has the sign of eQVzz, for the excited level's tabulated quadrupole moment Q of −132 mb (Stone, IAEA, INDC(NDS)-0833, 2021).", "The isomer shift is against CaSnO₃ or SnO₂, from the density at the nucleus by a straight line that is fitted to the measured shifts of 27 sites. How well it ranks similar crystals hasn't been tested.", "Spin–orbit coupling is left out, which can move the gradients at and beside Sn. In our tests it moved some heavy elements' by next to nothing, and Bi's in Bi₂Se₃ by over half."], "structure": {"origin_choice": 2, "cell": {"a": 4.57, "c": 20.14}, "sites": [["Li", "8e", 0, 0.25, 0.0502], ["Ag", "4a", 0, 0.75, 0.125], ["Sn", "8e", 0, 0.25, 0.2035]], "relaxed_in": "r²SCAN", "starting_structure": "a calculated one from the Materials Project"}, "values": {"sites": {"Sn": {"isomer_shift_mm_per_s": 2.01, "quadrupole_splitting_mm_per_s": -0.77, "Vzz_1e21_V_per_m2": 8.66, "asymmetry": 0.65, "Vzz_axis": "at right angles to c"}}}, "ground_state": {"method": "r²SCAN", "program": "dft", "energy_above_hull_meV_per_atom": 0, "magnetic_order": "none"}, "notes_on_the_results": {"notes": ["By Löwdin's projections, Sn's valence shell holds 1.53 s and 3.20 p electrons, of which the p orbital along the axis of Vzz holds 0.90 electrons, and the two across it 1.15 each on average. These counts move charge from anions to cations, so they compare only between sites with like neighbours, and to about 0.03 electron. In our tests such counts followed large changes of a gradient, but not always those of about 10%. In a few test crystals an s electron was worth about +3.6 mm/s of shift, and a p electron −0.4."]}, "run_times": {"this_property": ["r²SCAN single point with electric field gradients, 2 runs (10 atoms): 9 s (1,125 k-points) and 13 s (1,944 k-points) on 16 vCPUs (AMD EPYC).", "r²SCAN single point (10 atoms, 512 k-points): 54 s on 4 vCPUs (Intel Xeon).", "Together these used 9.5 vCPU-minutes."]}}